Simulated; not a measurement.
{"formula": "Zn2MoO4(SeO3)", "space_group": "P2_1", "property": "relaxed structure and ground state", "method": {"name": "LAK", "program": "VASP 6.6.1", "in_general": "The crystal is relaxed with density functional theory in VASP, a plane-wave PAW code, using LAK, a meta-GGA functional, with spin. DFT starts from a learned potential's guess (PET-MAD or PET-OMat) where that lies near the starting structure, and from the starting structure too where the guess goes far. A few collinear magnetic orders are tried wherever a moment survives, and the relaxation keeps the starting symmetry unless such an order lowers it. All this is at 0 K, for perfectly ordered crystals, without zero-point energy, spin–orbit coupling, a Hubbard U or long-range dispersion forces. VASP gives the energies, forces and stresses, and our own optimiser moves the atoms and the cell, with the stress corrected for the finite cutoff."}, "values": {"volume_Å3_per_atom": 14.21, "density_g_per_cm3": 4.44, "formation_energy_eV_per_atom": -1.727, "band_gap_eV": 4.25, "least_direct_gap_eV": 4.25, "magnetic_order": "none"}, "structure": {"cell": {"a": 5.181, "b": 8.37, "c": 7.287, "beta": 98.5}, "sites": [["Zn", "2a", 0.0348, 0, 0.2749], ["Zn", "2a", 0.4415, 0.1796, 0.9852], ["Mo", "2a", 0.4262, 0.6647, 0.4821], ["Se", "2a", 0.0391, 0.8824, 0.885], ["O", "2a", 0.167, 0.346, 0.9528], ["O", "2a", 0.2034, 0.7041, 0.8779], ["O", "2a", 0.2226, 0.5133, 0.5513], ["O", "2a", 0.2517, 0.8452, 0.4509], ["O", "2a", 0.2569, 0.9807, 0.0485], ["O", "2a", 0.2958, 0.1859, 0.3426], ["O", "2a", 0.4808, 0.1088, 0.7338]], "relaxed_in": "LAK", "starting_structure": "a measured one from the Crystallography Open Database", "before_relaxation": {"space_group": "P2_1", "cell": {"a": 5.181, "b": 8.324, "c": 7.154, "beta": 98.41}, "sites": [["Zn", "2a", 0.0326, 0, 0.2727], ["Zn", "2a", 0.4387, 0.1808, 0.9939], ["Mo", "2a", 0.4259, 0.6681, 0.4849], ["Se", "2a", 0.0429, 0.8792, 0.8822], ["O", "2a", 0.1622, 0.3446, 0.9532], ["O", "2a", 0.2018, 0.6987, 0.8757], ["O", "2a", 0.2207, 0.5145, 0.5447], ["O", "2a", 0.2507, 0.8475, 0.4551], ["O", "2a", 0.2667, 0.9731, 0.0444], ["O", "2a", 0.304, 0.1872, 0.3297], ["O", "2a", 0.4735, 0.1173, 0.7305]]}}, "measured": ["Measured at 293 K: a = 5.181 Å, b = 8.324 Å, c = 7.154 Å and β = 98.41° (Nguyen et al., Inorganic Chemistry, 2011; COD 4325286). The relaxed volume is 2.4% larger. In the measured cell, the relaxed fractional coordinates put every atom within 0.11 Å of its measured place."], "notes_on_the_results": {"notes": ["Relaxed Zn₂MoO₄(SeO₃): space group P2_1, 22 atoms in the primitive cell, 14.21 Å³ per atom, 4.44 g/cm³", "Neighbours: Zn1 has 6 O at 1.97 to 2.30 Å [ZnO₆ octahedron, uneven bonds, angles 68 to 106°]. Zn2 has 4 O at 1.96 to 2.01 Å [ZnO₄, with angles of 95 to 126°]. Mo has 4 O at 1.76 to 1.79 Å [MoO₄ tetrahedron]. Se has 3 O (2 at 1.72 and 1 at 1.73 Å) [SeO₃ trigonal pyramid]. O1 and O2 have 1 Se at 1.72 to 1.73 Å and 2 Zn (1 at 1.97 to 1.98 and 1 at 2.24 to 2.30 Å). O3, O4, O6 and O7 have 1 Mo at 1.76 to 1.79 Å and 1 Zn at 1.96 to 2.07 Å (Mo–O–Zn 122 to 148°). O5 has 1 Se at 1.72 Å and 2 Zn at 2.01 and 2.15 Å. The shortest Zn–Mo distance is 3.37 Å and Zn–Zn 3.53 Å.", "Formation energy: −1.727 eV per atom, from hcp Zn (space group P6_3/mmc), bcc Mo (space group Im-3m), trigonal Se (space group P3_121) and O₂ molecules.", "Magnetism: no moments survive from a start with parallel spins.", "Band gap (LAK): 4.25 eV, direct, at Γ."]}, "run_times": {"this_calculation": ["The learned potential PET-MAD, first guess at the structure, which DFT may not use (22 atoms): 18 s on 4 vCPUs (AMD EPYC).", "VASP, LAK single point (22 atoms, 20 k-points, spin-polarised, light settings): 9.8 min on 4 vCPUs (AMD EPYC).", "VASP, LAK single point (22 atoms, 72 k-points): 4.3 min on 16 vCPUs (Intel Xeon).", "The learned potential PET-OMat, finite-difference Hessian to precondition DFT's relaxation (22 atoms): 11 s on 4 vCPUs (AMD EPYC).", "VASP, LAK relaxation (22 atoms, 20 k-points, 9 steps): 16 min on 16 vCPUs (AMD EPYC).", "VASP, LAK single point with band energies (22 atoms, 36 k-points, bands at 105 k-points): 12 min on 16 vCPUs (AMD EPYC).", "Together these used 9.3 vCPU-hours."]}}